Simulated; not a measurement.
{"formula": "Ba4Pu3MoO12", "space_group": "P-1", "property": "Bader charges", "method": {"name": "r²SCAN+U (U = 1 eV on Pu and 2.7 eV on Mo), with Bader's analysis of the density", "program": "our DFT code", "known_error": "In our tests on over 100 crystals, our DFT code's and VASP's mean charges of an element differed by 0.01 e in the median, and by about 0.3 e at most, in perchlorates, where our DFT code's match a calculation with all the electrons."}, "notes": ["A Bader charge is not an oxidation state: in a salt it's usually smaller, and in an alloy it also counts how the atoms share the space.", "Our own script averages the atoms' charges, and gives any maximum of the density on a bond between two like atoms of a non-metal or metalloid to those atoms.", "The values leave out spin–orbit coupling.", "The remaining notes are on the crystal's structure and ground state.", "The gap in r²SCAN+U may be too narrow, but a U on Mo or W can also open a gap in a crystal that is really a metal.", "r²SCAN+U can choose the wrong magnetic order, or give one to a crystal that really has none.", "With a U, an order of the d orbitals can distort a crystal far more than it really does."], "caution": "The crystal's structure or ground state is in some doubt; see the notes after the results.", "structure": {"cell": {"a": 7.478, "b": 7.493, "c": 7.497, "alpha": 108.95, "beta": 110.04, "gamma": 109.35}, "sites": [["Ba", "1a", 0, 0, 0], ["Ba", "1e", 0.5, 0.5, 0], ["Ba", "1f", 0.5, 0, 0.5], ["Ba", "1g", 0, 0.5, 0.5], ["Pu", "1b", 0, 0, 0.5], ["Pu", "1c", 0, 0.5, 0], ["Pu", "1d", 0.5, 0, 0], ["Mo", "1h", 0.5, 0.5, 0.5], ["O", "2i", 0.0014, 0.2438, 0.7618], ["O", "2i", 0.2073, 0.7415, 0.9483], ["O", "2i", 0.2192, 0.2614, 0.4718], ["O", "2i", 0.299, 0.0442, 0.75], ["O", "2i", 0.2987, 0.5394, 0.2698], ["O", "2i", 0.4878, 0.2574, 0.2587]], "relaxed_in": "r²SCAN+U (U = 1 eV on Pu and 2.7 eV on Mo)", "starting_structure": "a calculated one from the Alexandria database"}, "values": {"mean_charges_e": {"Ba": 1.58, "Pu": 2.38, "Mo": 2.34, "O": -1.32}, "mean_basin_volumes_Å3": {"Ba": 23.7, "Pu": 15.5, "Mo": 10.9, "O": 14.3}}, "ground_state": {"method": "r²SCAN+U", "program": "our DFT code", "energy_above_hull_meV_per_atom": 37, "magnetic_order": "antiferromagnetic"}, "notes_on_the_results": {"notes": ["The remaining notes are on the crystal's structure and ground state.", "The crystal's relaxation began in space group Im-3m with 20 atoms in the primitive cell, and didn't keep that symmetry.", "The ground state's moments on plutonium are the spins alone, without the orbital moments that spin–orbit coupling brings. The real moments on plutonium, and their order, may be quite different, or they may vanish."]}, "run_times": {"this_property": ["Our DFT code, r²SCAN+U single point with Bader charges (40 atoms, 75 k-points, spin-polarised): 3.9 min on 16 vCPUs (Intel Xeon)."]}}